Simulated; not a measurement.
{"formula": "Cs3BaPb2Cl9", "space_group": "P-3m1", "property": "relaxed structure and formation energy", "method": {"name": "r²SCAN+rVV10", "program": "dft"}, "notes": ["A learned potential took the relaxation's first steps, and DFT finished it. No distortion of lower symmetry was looked for, except any that an order of spins or orbitals brings, so the crystal may be unstable against one.", "The values with spin–orbit coupling rest on a further run, with no atom moved. All the others leave it out. In our tests on four compounds of Pb, formation energies lay 0.12 eV per atom below measured enthalpies on average without the coupling, and 0.03 below with it.", "The hull is built from a list of measured and predicted phases of these elements, in the same method. Most of those were relaxed by a learned potential and then loosely by DFT, which in a few left the potential's cell as it was.", "Without spin–orbit coupling, which lowers free atoms of Tl, Pb, Bi and Po, the cohesive energy is too high.", "A label such as Cs1 counts that element's sites, in the structure's order.", "The formation energy is relative to bcc Cs, bcc Ba, fcc Pb and Cl₂ molecules.", "Our list of phases has no other structure of this formula, so none was compared.", "Without spin–orbit coupling, the gap in r²SCAN+rVV10 of a halide of Tl or Pb is typically about 10% too narrow.", "With spin–orbit coupling a gap in r²SCAN+rVV10 is usually too narrow, so it needn't be nearer the real one than the gap without."], "structure": {"cell": {"a": 7.955, "c": 10.396}, "sites": [["Cs", "1a", 0, 0, 0], ["Cs", "2d", "1/3", "2/3", 0.2718], ["Ba", "1b", 0, 0, 0.5], ["Pb", "2d", "1/3", "2/3", 0.8351], ["Cl", "3e", 0.5, 0, 0], ["Cl", "6i", 0.1628, 0.8372, 0.6892]], "relaxed_in": "r²SCAN+rVV10", "before_relaxation": {"source": "a calculated one from the Alexandria database", "space_group": "P-3m1", "cell": {"a": 8.151, "c": 10.463}, "sites": [["Cs", "1a", 0, 0, 0], ["Cs", "2d", "1/3", "2/3", 0.2722], ["Ba", "1b", 0, 0, 0.5], ["Pb", "2d", "1/3", "2/3", 0.8336], ["Cl", "3e", 0.5, 0, 0], ["Cl", "6i", 0.1652, 0.8348, 0.6853]]}}, "values": {"formation_energy_eV_per_atom": -2.079, "energy_above_hull_meV_per_atom": 64, "cohesive_energy_eV_per_atom": 3.58, "band_gap_eV": 3.71, "gap_is_direct": true, "least_direct_gap_eV": 3.71, "density_g_per_cm3": 3.7, "volume_Å3_per_atom": 37.98, "magnetic_order": "none", "formation_energy_with_spin_orbit_eV_per_atom": -2.038, "band_gap_with_spin_orbit_eV": 2.73, "least_direct_gap_with_spin_orbit_eV": 2.73, "dimensions_of_bonding": 3, "is_polar": false, "nearest_neighbours_Å": {"Pb–Cl": 2.8, "Ba–Cl": 2.98, "Cs–Cl": 3.64}, "neighbours": {"Cs1": "12 Cl (6 at 3.93 and 6 at 3.98 Å) [CsCl₁₂ cuboctahedron]", "Cs2": "9 Cl (3 at 3.64 and 6 at 4.00 Å)", "Ba": "6 Cl at 2.98 Å [BaCl₆ octahedron, angles 81 to 99°]", "Pb": "6 Cl (3 at 2.80 and 3 at 2.87 Å) [PbCl₆ octahedron]", "Cl1": "2 Pb at 2.87 Å (180° apart) and 4 Cs (2 at 3.64 and 2 at 3.98 Å)", "Cl2": "1 Pb at 2.80 Å, 1 Ba at 2.98 Å and 3 Cs (1 at 3.93 and 2 at 4.00 Å)"}, "lowest_mixture_of_other_formulas": [{"formula": "Cs4PbCl6", "space_group": "R-3c", "share_of_atoms": 0.419, "formation_energy_eV_per_atom": -2.113, "structure_is_from": "the Materials Project"}, {"formula": "CsPb2Cl5", "space_group": "I4/mcm", "share_of_atoms": 0.381, "formation_energy_eV_per_atom": -1.71, "structure_is_from": "the Materials Project"}, {"formula": "BaCl2", "space_group": "Pnma", "share_of_atoms": 0.2, "formation_energy_eV_per_atom": -3.03, "structure_is_from": "the Materials Project"}], "energy_above_that_mixture_meV_per_atom": 64}, "notes_on_the_results": {"notes": ["Through its 6 Cl, Ba shares corners with 6 Pb. Through its 6 Cl, Pb shares corners with 3 Ba and 3 Pb (Pb–Cl–Pb 180°). That count leaves out Cs.", "No moments survive from a start with parallel spins.", "The band gap is direct, at Γ."], "on_the_method": {"known_error": "On compounds with a large volume per atom in our tests, it missed measured formation enthalpies by 0.06 eV per atom and volumes by 1.7% on average. Its competing phases and elements may have used any of our builds. Put on one zero, their energies agreed within 0.13 meV per atom in nine of ten, but about one magnetic run in fifty ended in another state."}}, "run_times": {"relaxation_and_ground_state": ["The learned potential PET-MAD, first guess at the structure, which DFT may not use (15 atoms): 15 s on 4 vCPUs (AMD EPYC).", "r²SCAN+rVV10 single point, 2 runs (15 atoms, 18 k-points): 12 s and 24 s (spin-polarised) on 4 vCPUs (Intel Xeon).", "r²SCAN+rVV10 relaxation, 2 runs (15 atoms): 13 s (100 k-points, 2 steps) and 23 s (18 k-points, 6 steps) on 16 vCPUs (Intel Xeon).", "r²SCAN+rVV10 single point with band energies (15 atoms, 18 k-points, bands at 29 k-points): 20 s on 16 vCPUs (Intel Xeon).", "r²SCAN+rVV10 single point with band energies (15 atoms, 18 k-points, bands at 3 k-points): 17 s on 4 vCPUs (Intel Xeon).", "r²SCAN+rVV10+SOC single point with band energies, 2 runs (15 atoms, 18 k-points): 15 s (bands at 6 k-points) and 29 s (with a search for the band edges over many further k-points) on 16 vCPUs (Intel Xeon).", "Together these used 31 vCPU-minutes."]}}